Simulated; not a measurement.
{"series": "The ions of ZrCpMeₙ, in the gas", "what_changes": "the number of Me ligands, n", "about": "These values are gathered from the members' own records, and the series may have further members that aren't given here. A pair of members is compared in the methods that have both. The methods disagree on it if two put it in opposite orders, each by more than any stated margin, and it's otherwise too close to tell if one is within that margin. Signs are counted likewise. A percentage is null where the mean size is within the margin. Agreement between methods doesn't show that they're right.", "quantities": [{"quantity": "the vertical ionisation energy, in eV", "methods_and_checks": ["Single points in PySCF, in a triple-zeta basis with diffuse functions (quadruple zeta for CCSD(T)), on ωB97X-D3(BJ) structures, with a shared spin–orbit shift and, unless the value is vertical, zero-point energy. A member may never have been made. The check that follows covers only the members that are marked as within it. On 24 measured vertical ionisation energies of transition metals' compounds (d⁰ and d¹⁰ halides and oxides, metallocenes and two carbonyls), ωB97M-V is off by a mean of 0.22 eV (2.3%), which passes the limit of 5% that was set beforehand, as do its trends."], "members": [{"member": "ZrCp", "note": "The doublet of ZrCp lies too close to its quartet to be sure of its spin.", "ωB97M-V": 5.34, "PBE0-D3(BJ)": 5.48, "r²SCAN-D4": 5.49, "B2GP-PLYP-D3(BJ)": 5.32, "CCSD(T)": 5.43}, {"member": "ZrCpMe", "ωB97M-V": 5.8, "PBE0-D3(BJ)": 5.92, "r²SCAN-D4": 6.02, "B2GP-PLYP-D3(BJ)": 5.93, "CCSD(T)": 6.03}, {"member": "ZrCpMe2", "ωB97M-V": 6.16, "PBE0-D3(BJ)": 6.14, "r²SCAN-D4": 6.17, "B2GP-PLYP-D3(BJ)": 6.15, "CCSD(T)": 6.22}, {"member": "ZrCpMe3", "ωB97M-V": 9.0, "PBE0-D3(BJ)": 8.55, "r²SCAN-D4": 8.29, "B2GP-PLYP-D3(BJ)": 8.83}], "agreement": {"margin": 0.05, "all methods": {"on_each_member's_sign": {"agree": 4, "disagree": 0}, "on_each_pair's_order": {"agree": 6, "disagree": 0}}, "PBE0-D3(BJ) against ωB97M-V": {"on_each_member's_sign": {"agree": 4, "disagree": 0}, "on_each_pair's_order": {"agree": 6, "disagree": 0}, "mean_difference": -0.0525, "mean_absolute_difference_as_percent_of_the_mean_size": 2.8, "mean_absolute_difference_in_changes_between_members_as_percent_of_their_mean_size": 16.8}, "r²SCAN-D4 against ωB97M-V": {"on_each_member's_sign": {"agree": 4, "disagree": 0}, "on_each_pair's_order": {"agree": 6, "disagree": 0}, "mean_difference": -0.0825, "mean_absolute_difference_as_percent_of_the_mean_size": 4.1, "mean_absolute_difference_in_changes_between_members_as_percent_of_their_mean_size": 25.8}, "B2GP-PLYP-D3(BJ) against ωB97M-V": {"on_each_member's_sign": {"agree": 4, "disagree": 0}, "on_each_pair's_order": {"agree": 6, "disagree": 0}, "mean_difference": -0.0175, "mean_absolute_difference_as_percent_of_the_mean_size": 1.3, "mean_absolute_difference_in_changes_between_members_as_percent_of_their_mean_size": 8.0}, "CCSD(T) against ωB97M-V": {"on_each_member's_sign": {"agree": 3, "disagree": 0}, "on_each_pair's_order": {"agree": 3, "disagree": 0}, "mean_difference": 0.127, "mean_absolute_difference_as_percent_of_the_mean_size": 2.2, "mean_absolute_difference_in_changes_between_members_as_percent_of_their_mean_size": 20.7}}}, {"quantity": "the adiabatic ionisation energy, in eV", "methods_and_checks": ["Single points in PySCF, in a triple-zeta basis with diffuse functions (quadruple zeta for CCSD(T)), on ωB97X-D3(BJ) structures, with a shared spin–orbit shift and, unless the value is vertical, zero-point energy. A member may never have been made. Each ion has the lowest form that any start reached. Other isomers weren't searched for, and may lie lower. The check that follows covers only the members that are marked as within it. On 23 measured adiabatic ionisation energies of transition metals' compounds (small oxides, carbonyls, Cp compounds and three monofluorides), ωB97M-V is off by a mean of 0.22 eV (2.9%), which passes the limit of 5% that was set beforehand, as do its trends."], "members": [{"member": "ZrCp", "note": "The doublet of ZrCp lies too close to its quartet to be sure of its spin.", "ωB97M-V": 5.34, "PBE0-D3(BJ)": 5.48, "r²SCAN-D4": 5.5, "B2GP-PLYP-D3(BJ)": 5.32, "CCSD(T)": 5.44}, {"member": "ZrCpMe", "ωB97M-V": 5.72, "PBE0-D3(BJ)": 5.74, "r²SCAN-D4": 5.77, "B2GP-PLYP-D3(BJ)": 5.76, "CCSD(T)": 5.83}, {"member": "ZrCpMe2", "ωB97M-V": 5.93, "PBE0-D3(BJ)": 5.86, "r²SCAN-D4": 5.87, "B2GP-PLYP-D3(BJ)": 5.88, "CCSD(T)": 5.96}, {"member": "ZrCpMe3", "ωB97M-V": 8.21, "PBE0-D3(BJ)": 8.02, "r²SCAN-D4": 7.92, "B2GP-PLYP-D3(BJ)": 8.1}], "agreement": {"margin": 0.05, "all methods": {"on_each_member's_sign": {"agree": 4, "disagree": 0}, "on_each_pair's_order": {"agree": 6, "disagree": 0}}, "PBE0-D3(BJ) against ωB97M-V": {"on_each_member's_sign": {"agree": 4, "disagree": 0}, "on_each_pair's_order": {"agree": 6, "disagree": 0}, "mean_difference": -0.025, "mean_absolute_difference_as_percent_of_the_mean_size": 1.7, "mean_absolute_difference_in_changes_between_members_as_percent_of_their_mean_size": 12.2}, "r²SCAN-D4 against ωB97M-V": {"on_each_member's_sign": {"agree": 4, "disagree": 0}, "on_each_pair's_order": {"agree": 6, "disagree": 0}, "mean_difference": -0.035, "mean_absolute_difference_as_percent_of_the_mean_size": 2.2, "mean_absolute_difference_in_changes_between_members_as_percent_of_their_mean_size": 16.6}, "B2GP-PLYP-D3(BJ) against ωB97M-V": {"on_each_member's_sign": {"agree": 4, "disagree": 0}, "on_each_pair's_order": {"agree": 6, "disagree": 0}, "mean_difference": -0.035, "mean_absolute_difference_as_percent_of_the_mean_size": 0.9, "mean_absolute_difference_in_changes_between_members_as_percent_of_their_mean_size": 5.4}, "CCSD(T) against ωB97M-V": {"on_each_member's_sign": {"agree": 3, "disagree": 0}, "on_each_pair's_order": {"agree": 3, "disagree": 0}, "mean_difference": 0.08, "mean_absolute_difference_as_percent_of_the_mean_size": 1.4, "mean_absolute_difference_in_changes_between_members_as_percent_of_their_mean_size": 13.6}}}, {"quantity": "the adiabatic electron affinity, in eV", "methods_and_checks": ["Single points in PySCF, in a triple-zeta basis with diffuse functions (quadruple zeta for CCSD(T)), on ωB97X-D3(BJ) structures, with a shared spin–orbit shift and, unless the value is vertical, zero-point energy. A member may never have been made. Each ion has the lowest form that any start reached. Other isomers weren't searched for, and may lie lower. The check that follows covers only the members that are marked as within it. On 36 measured adiabatic electron affinities of transition metals' compounds (mostly oxides and carbonyls, with only two halides), ωB97M-V is off by a mean of 0.20 eV (9.8%), which passes the limit of 12% that was set beforehand, as do its trends."], "members": [{"member": "ZrCp", "note": "The doublet of ZrCp lies too close to its quartet to be sure of its spin. In ωB97M-V, ZrCp⁻ is a mixture of spins (⟨S²⟩ is 2.20, against 2.00 for a pure triplet), and no energy is corrected for that.", "ωB97M-V": 0.64, "PBE0-D3(BJ)": 0.61, "r²SCAN-D4": 0.65, "B2GP-PLYP-D3(BJ)": 0.67, "CCSD(T)": 0.88}, {"member": "ZrCpMe", "note": "The methods disagree on the spin of ZrCpMe⁻: the doublet is lower in ωB97M-V, by up to 0.14 eV. The relaxed ZrCpMe⁻ is taken as the quartet in every method.", "ωB97M-V": 0.38, "PBE0-D3(BJ)": 0.54, "r²SCAN-D4": 0.59, "B2GP-PLYP-D3(BJ)": 0.41, "CCSD(T)": 0.5}, {"member": "ZrCpMe2", "note": "The methods disagree on the spin of ZrCpMe2⁻: the triplet is lower in PBE0-D3(BJ) and r²SCAN-D4, by up to 0.16 eV. The relaxed ZrCpMe2⁻ is taken as the singlet in every method.", "ωB97M-V": 0.3, "PBE0-D3(BJ)": 0.23, "r²SCAN-D4": 0.24, "B2GP-PLYP-D3(BJ)": 0.39, "CCSD(T)": 0.48}, {"member": "ZrCpMe3", "ωB97M-V": 0.09, "PBE0-D3(BJ)": 0.07, "r²SCAN-D4": 0.11, "B2GP-PLYP-D3(BJ)": 0.02}], "agreement": {"margin": 0.05, "all methods": {"on_each_member's_sign": {"agree": 3, "disagree": 0, "too_close_to_tell": 1}, "on_each_pair's_order": {"agree": 5, "disagree": 0, "too_close_to_tell": 1}}, "PBE0-D3(BJ) against ωB97M-V": {"on_each_member's_sign": {"agree": 4, "disagree": 0}, "on_each_pair's_order": {"agree": 6, "disagree": 0}, "mean_difference": 0.01, "mean_absolute_difference_as_percent_of_the_mean_size": 19.9, "mean_absolute_difference_in_changes_between_members_as_percent_of_their_mean_size": 40.5}, "r²SCAN-D4 against ωB97M-V": {"on_each_member's_sign": {"agree": 4, "disagree": 0}, "on_each_pair's_order": {"agree": 6, "disagree": 0}, "mean_difference": 0.045, "mean_absolute_difference_as_percent_of_the_mean_size": 21.3, "mean_absolute_difference_in_changes_between_members_as_percent_of_their_mean_size": 47.4}, "B2GP-PLYP-D3(BJ) against ωB97M-V": {"on_each_member's_sign": {"agree": 3, "disagree": 0, "too_close_to_tell": 1}, "on_each_pair's_order": {"agree": 5, "disagree": 0, "too_close_to_tell": 1}, "mean_difference": 0.02, "mean_absolute_difference_as_percent_of_the_mean_size": 15.6, "mean_absolute_difference_in_changes_between_members_as_percent_of_their_mean_size": 27.7}, "CCSD(T) against ωB97M-V": {"on_each_member's_sign": {"agree": 3, "disagree": 0}, "on_each_pair's_order": {"agree": 2, "disagree": 0, "too_close_to_tell": 1}, "mean_difference": 0.18, "mean_absolute_difference_as_percent_of_the_mean_size": 40.9, "mean_absolute_difference_in_changes_between_members_as_percent_of_their_mean_size": 35.3}}}, {"quantity": "the peak of the total cross section for ionisation by electrons, in Å²", "methods_and_checks": ["The binary-encounter-Bethe (BEB) model, on PySCF's Hartree–Fock orbitals with its threshold moved to DFT's ionisation energy, or on G₀W₀'s levels from ωB97X-D3(BJ). Both have core potentials beyond Ne. On 1 measured peak cross section of a transition metal's compound, BEB on Hartree–Fock's levels is off by 0.30 Å² (2.0%), but that is too few to judge."], "members": [{"member": "ZrCp", "note": "The doublet of ZrCp lies too close to its quartet to be sure of its spin.", "BEB on Hartree–Fock's levels": 18.8, "BEB on G₀W₀'s levels": 20.4}, {"member": "ZrCpMe", "BEB on Hartree–Fock's levels": 19.7, "BEB on G₀W₀'s levels": 22.3}, {"member": "ZrCpMe2", "BEB on Hartree–Fock's levels": 22.1, "BEB on G₀W₀'s levels": 25.0}, {"member": "ZrCpMe3", "BEB on Hartree–Fock's levels": 24.8, "BEB on G₀W₀'s levels": 27.7}], "agreement": {"BEB on G₀W₀'s levels against BEB on Hartree–Fock's levels": {"on_each_member's_sign": {"agree": 4, "disagree": 0}, "on_each_pair's_order": {"agree": 6, "disagree": 0}, "mean_difference": 2.5, "mean_absolute_difference_as_percent_of_the_mean_size": 11.7, "mean_absolute_difference_in_changes_between_members_as_percent_of_their_mean_size": 20.6}}}, {"quantity": "the mean static electronic polarisability, in Å³", "methods_and_checks": ["ωB97M-V without its VV10 term, in PySCF, with all electrons in x2c-TZVPPall and diffuse functions. The polarisability is the electronic part alone, from the dipole in small static fields. The check that follows covers only the members that are marked as within it. On 16 measured polarisabilities (of hydrides, halides, three metallocenes and OsO4), ωB97M-V is off by a mean of 0.31 Å³ (3.6%), which passes the limit of 6% that was set beforehand, as do its trends."], "members": [{"member": "ZrCp", "note": "The doublet of ZrCp lies too close to its quartet to be sure of its spin.", "ωB97M-V": 30.4}, {"member": "ZrCpMe", "ωB97M-V": 19.9}, {"member": "ZrCpMe2", "ωB97M-V": 19.0}, {"member": "ZrCpMe3", "ωB97M-V": 20.1}]}]}